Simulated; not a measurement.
{"title": "Electromigration: the electrons' wind on dissolved Ge as it jumps into a vacancy of Cu", "method": "Plane-wave PAW DFT, at 570 eV with a Fermi–Dirac smearing of 0.1 eV and no spin–orbit coupling, in a cell of 64 sites at the cold lattice. r²SCAN relaxed this named jump's ends, from shaken starts, and its path, by a nudged elastic band of five images, and searched its start and top for lower electronic states. Other routes through the crystal weren't searched here. On a spline through that band, and with no further relaxation, 9 images (half of them by symmetry) gave self-consistent Hamiltonians on 5×5×5 k-points, which the program projected on s, p and d orbitals on 2×2×2. The highest energy is that of a parabola through the top three. The wind is from our own script, and not from that program. It sets each Hamiltonian into the infinite crystal, solves for the scattered waves at the Fermi level (broadened by 0.06 eV) to all orders, fills them as a current would with one relaxation time for all, and sums their work on the atom and its yielding neighbours. Between images it interpolates the Hamiltonians by a cubic, and takes more points of that wherever the force peaks. PBEsol, RPBE and LAK take the same path, scaled to each one's own volume of the crystal, and start from the same spin state. This is a jump in the bulk, whereas atoms in a thin line mostly move along its boundaries and faces. LAK's energies aren't given.", "our tests": "From cells of 64 sites to ones of 108 or 125, r²SCAN's K changed by 1 to 11% for the own atoms of Al, Cu and Mo, by 9 µΩ·cm (over half of a value near zero) for Rh's, and by 40% for Ni in NiAl. From about 100 sites to twice as many, it changed by 7% for that jump and by 4% for one of Al in CuAl2. Twice as many images changed it by 2% or less for Mn in Cu and Nb in Al3Nb, by 3 and 12 µΩ·cm (17% and nearly all, of values near zero) for Ir in IrAl and Rh in RhSi, and by 6 to 48% for Co in Cu, Rh, Ir, W and Co2Si, whose electronic state seems to switch on the way. A band of 11 images changed it by at most 5% in five crooked jumps, and twice the broadening raised Mo's by 11%. On unrelaxed jumps in PBEsol, a rough second route through the program's own linear response gave the force at the top within about 15% in Cu and Al and 35% in Mo. The single relaxation time is untested, and matters most where electrons and holes nearly cancel.", "lab check": "This method missed its lab check. Against 14 firmly measured effective charges times resistivities, nearly all in noble or simple metals, the main method had the wrong sign in 1 (sodium, whose cold cell distorted), and erred by a factor of 1.7 on average, with a wrong sign counted as tenfold. Against 14 less certain ones it had the wrong sign in 4, and the factor was 3.3. In transition metals its sign was wrong in 3 of 4. Most measurements include the direct force, and laboratories differ severalfold. We found none for Ru, Mo, Rh, Ir, W or a compound.", "host": {"formula": "Cu", "structure": "fcc", "space group": "Fm-3m (225)", "a, b and c in r²SCAN, Å": [3.576, 3.576, 3.576]}, "jump": {"sites": "from the Cu site to another", "length, Å": 2.53, "in units of a, b and c": [0.0, 0.5, 0.5]}, "result": {"about": "K is the current's work over the whole jump, divided by the jump's length, the charge e and the current density. It's negative where the atom is pushed along the electrons' flow, towards the anode, and K over the metal's resistivity is the wind's part of this jump's effective charge Z*. The field's direct force isn't in it. An element's measured Z* combines all the jumps that carry it through the crystal, and a solute's also has the flow of vacancies around it.", "the wind's coefficient K, in µΩ·cm, for a current along the jump": {"r²SCAN": -315, "PBEsol": -293, "RPBE": -341, "LAK": -360}, "K with the Fermi level 0.05 eV lower and higher, in r²SCAN": [-315, -315], "direction": "As calculated, with the current along the jump, the wind pushes it along the electrons' flow in each method, and their range is 20% of their mean.", "the size of its mean force at 10 MA/cm², in r²SCAN, eV/µm": 0.32, "the highest energy over the start, with no current, eV": {"r²SCAN": 0.57, "PBEsol": 0.53, "RPBE": 0.46}, "rates": {"about": "The common logarithm of (kT/h) exp(−E/kT), per second, for this jump once the vacancy is there, with the highest energy as E. The prefactor is assumed, so it may be a power of ten or two off. In our tests, larger cells changed such barriers by up to 7%, or by up to about 2.5 powers of ten at 105 °C.", "105 °C": {"r²SCAN": 5.3, "PBEsol": 5.8, "RPBE": 6.8}, "400 °C": {"r²SCAN": 8.9, "PBEsol": 9.2, "RPBE": 9.7}}}, "along the path, in r²SCAN": {"the atom's progress along the jump at each image, Å": [0.07, 0.33, 0.62, 0.94, 1.26, 1.58, 1.91, 2.2, 2.46], "energy at each image, eV": [0.0, 0.09, 0.29, 0.5, 0.57, 0.5, 0.29, 0.09, 0.0], "K in each stretch between images, µΩ·cm": [-302, -322, -342, -363, -363, -342, -322, -302], "its nearest atoms in r²SCAN, Å": {"at the start": ["4 Cu at 2.50", "2 Cu at 2.54", "4 Cu at 2.59", "1 Cu at 2.60"], "at the top": ["4 Cu at 2.33", "4 Cu at 2.75"]}, "the whole defect's resistivity, µΩ·cm per at.%": {"by our script, with Ziman's formula, along the jump": {"at the start": 5.34, "at the middle image": 6.97}, "at the start, as a mean over directions": {"by that formula": 4.68, "by the program's own solver, in r²SCAN": 4.41}}}, "series": ["The electrons' wind on dissolved Ge in conductors for wiring", "The electrons' wind on atoms that jump 2.53 Å into a vacancy of Cu"], "structures, in r²SCAN": {"crystal": {"primitive vectors, Å": [[0.0, 1.7879, 1.7879], [1.7879, 0.0, 1.7879], [1.7879, 1.7879, 0.0]], "atoms, Å": ["Cu 0 0 0"], "supercell, in primitive vectors": [[4, 0, 0], [0, 4, 0], [0, 0, 4]]}, "the jump's two sites, Å": [[0.0, 0.0, 0.0], [0.0, 1.7879, 1.7879]], "the atom and its nearest at the start, from its first site": ["Ge 0 0.051 0.051", "Cu 1.786 1.802 0.019", "Cu 1.786 0.018 1.803", "Cu -1.786 1.803 0.02", "Cu -1.786 0.017 1.803", "Cu 0.001 1.803 -1.79", "Cu 0 -1.789 1.804", "Cu -1.804 0.003 -1.8", "Cu -1.805 -1.8 0.001", "Cu 1.804 0.002 -1.801", "Cu 1.805 -1.801 0", "Cu 0 -1.784 -1.785", "Cu 0 3.575 0.019", "Cu 0 0.016 3.579", "Cu -3.593 0.003 0.004", "Cu 3.594 0.003 0.003", "Cu 0 -3.585 0.002", "Cu -0.001 0.004 -3.587"], "the atom and its nearest at the top, from its first site": ["Ge 0 0.894 0.894", "Cu 1.941 -0.024 1.81", "Cu -1.941 1.812 -0.022", "Cu 1.941 1.811 -0.024", "Cu -1.941 -0.023 1.812", "Cu 0 -1.723 1.752", "Cu 0 3.511 0.035", "Cu 0 1.753 -1.723", "Cu 0 0.035 3.511", "Cu -1.786 -1.763 -0.002", "Cu -1.786 -0.001 -1.764", "Cu 1.786 3.551 1.79", "Cu 1.786 1.789 3.552", "Cu -1.786 3.552 1.791", "Cu 1.786 -1.765 -0.003", "Cu -1.786 1.79 3.554", "Cu 1.786 -0.002 -1.766", "Cu 0 3.547 3.547", "Cu 0 -1.759 -1.759"]}, "run_times": ["r²SCAN relaxation of the perfect crystal (1 atoms): 4 s on 8 vCPUs (AMD EPYC).", "r²SCAN relaxations and nudged elastic band in the DFT code (63 atoms): 2,249 s on 16 vCPUs (AMD EPYC).", "r²SCAN single points along a jump, with their models in local orbitals, in the DFT code (63 atoms): 793 s on 16 vCPUs (Intel Xeon).", "PBEsol stresses of the perfect crystal, for its volume, in the DFT code (1 atoms): 5 s on 8 vCPUs (AMD EPYC).", "PBEsol single points along a jump, with their models in local orbitals, in the DFT code (63 atoms): 377 s on 16 vCPUs (AMD EPYC).", "RPBE stresses of the perfect crystal, for its volume, in the DFT code (1 atoms): 6 s on 8 vCPUs (AMD EPYC).", "RPBE single points along a jump, with their models in local orbitals, in the DFT code (63 atoms): 568 s on 16 vCPUs (Intel Xeon 6975P-C).", "LAK stresses of the perfect crystal, for its volume, in the DFT code (1 atoms): 6 s on 8 vCPUs (AMD EPYC).", "LAK single points along a jump, with their models in local orbitals, in the DFT code (63 atoms): 1,027 s on 16 vCPUs (Intel Xeon Platinum 8488C).", "r²SCAN residual resistivity in the DFT code (63 atoms): 126 s on 16 vCPUs (AMD EPYC)."]}